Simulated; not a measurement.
{"property": "formation energy and charge levels of a defect in a 2D semiconductor or insulator", "host": "monolayer SnS (puckered)", "formula": "SnS", "defect": "F on a site of S", "symbol": "F_S", "series": ["Atoms on a site of S, in monolayer SnS, with what is put in changing", "Monolayers with F on the site of an anion, with the host changing"], "method": "Plane-wave PAW DFT in our DFT code, on a free-standing monolayer that repeats only in its plane, with no symmetry and no vibrations. r²SCAN+rVV10 made 78 rough relaxations in a cell of 48 sites at one k-point, from different sites, remade bonds, random moves and net spins, and from the lowest neutral shapes among 120 relaxations in the learned potential PET-MAD and in another. r²SCAN+rVV10 relaxed the lowest few at each charge in the main cell of 100 sites at Γ, and HSE06, which has no dispersion here, relaxed the lowest few of those, and each charge's shape at the next. r²SCAN+rVV10 also tried HSE06's lowest. rev-vdW-DF2 relaxed only r²SCAN+rVV10's lowest, or failing that HSE06's. Each of these three functionals has its own lattice, which is held. Forces were brought under 0.025 eV/Å. The charges from −2 to +2 were tried. The screened hybrid is a single point on HSE06's structure. It is r²SCAN with a share of exact exchange that follows the sheet's calculated screening, from 10% at short range to 100% at long range. Spin–orbit coupling is only in the values that name it, which are single points with any moment along the normal. Each listed charge's lowest state in the main cell was tested by our DFT code's search for lower electronic states. A charged cell is corrected to a lone defect by our own form of the dielectric-slab correction (after Komsa and others, Phys. Rev. X 4, 031044), with r²SCAN+rVV10's static polarisabilities and the far atoms' potentials. VASP 6.6.1 repeated r²SCAN+rVV10's structures as single points.", "lab_check_and_known_error": "This kind missed its lab check for levels, sites and ionisation energies, and passed it for the type of doping. The levels were measured by tunnelling in Mo and W dichalcogenides on substrates, while these sheets are free, and are themselves uncertain by 0.1 to 0.35 eV. With spin–orbit shifts added, HSE06's one-electron levels missed 21 measured depths by 0.30 eV on average (14% of the gap, against a mark of 10%), mostly by being shallower, and ordered 87% of clearly different pairs rightly. Its charge transition levels missed 12 by 0.29 eV (15%), the screened hybrid's by 0.27 (14%), and both ordered only 55% rightly. HSE06 had the measured type of doping in 24 of 26 cases, and the site, shape or spin in 10 of 14, some of them measured on thicker crystals, and two hosts' ionisation energies missed by 3% on average. Before doubtful measurements were set aside those were 25 of 29, 10 of 15 and, for three hosts, 6%. No formation energy was checked against a measurement. In r²SCAN+rVV10, and mostly in Mo and W dichalcogenides, a cell about twice as large moved formation energies and levels by 0.02 eV on average (under 1% of the mean energy or gap), though a shallow carrier's can move by 0.2. In that functional VASP repeated 49 formation energies to 0.02 eV on average (0.7% of their mean size), and 99 levels to under 0.01 eV (0.3% of the gap). In 59 cases from across this kind, a search with three times the starts found an HSE06 state that was over 0.1 eV lower (4% of a typical gap) at 10 of 195 charges, by up to 0.85 eV, though at none in a Mo or W dichalcogenide.", "definitions": "A defect counts as named while its guests stay near their sites and no other atom leaves its own by most of a bond. Other defects of the same atoms, such as swaps, weren't searched in full. Charge transition levels are thermodynamic, between the lowest shapes and spins found at each charge, and include the weakly screened energy of charging a sheet in vacuum. Of the band gaps, only the screened hybrid's and G₀W₀'s have that energy too, so a level just beyond another method's edge (a negative depth) can be inside a free sheet's gap. The screened hybrid's depths can be a few tenths of an eV too large, as its gap is mostly wider than G₀W₀'s and lacks spin–orbit coupling. A substrate or a dielectric would narrow the gap, and make donors and acceptors shallower. A carrier spreads over the cell if its mean weight on the outer half of the atoms is over 60% of that on all. A charge that is only such a carrier isn't counted, and a method that doesn't hold a charge has no value for its levels. A defect that is positive at mid-gap acts as a donor, and one that is negative as an acceptor, while a neutral one may still be a deep trap. There two charges are given where a level lies within 0.1 eV, and a neutral defect's spread carrier counts as given up. The screening length is 2π times the in-plane polarisability. One-electron levels are Kohn–Sham eigenvalues above that method's valence band, aligned by the far atoms with no charge correction. They're among the ten bands on either side of the last filled one, less those that spread over the cell. Without spin or spin–orbit coupling each holds two electrons. HSE06's solid reservoirs have r²SCAN+rVV10's cells, which are scaled to its own minimum unless they hold layers, chains or molecules. In a limit that is rich in one of the host's elements, the monolayer sets the other's, and no further compound is considered. A method in which the monolayer is unstable against its elements has no such limits. Heights count from the bent sheet, and nearest atoms are in Å from the defect's middle, with z along the normal. Moments are Hirshfeld's. A small v is a vacancy.", "notes": ["F_S(0) ended with another shape in rev-vdW-DF2 than it started with.", "At the charge +2, r²SCAN+rVV10 didn't hold a further hole at the defect.", "In the screened hybrid the charge -2 isn't listed as stable, since it's the lowest only at Fermi levels where the perfect sheet itself traps carriers, or within 0.05 eV of those."], "host_values": {"lattice_constants_Å": {"HSE06": [3.965, 4.439], "r²SCAN+rVV10": [3.959, 4.353], "rev-vdW-DF2": [4.053, 4.243]}, "bonds_in_HSE06_Å": {"Sn–S": [2.57, 2.66]}, "band_gap_eV": {"HSE06": 2.23, "screened hybrid": 3.08, "r²SCAN+rVV10": 1.87, "rev-vdW-DF2": 1.51, "r²SCAN+rVV10 with spin–orbit coupling": 1.79, "G₀W₀ from r²SCAN, on HSE06's structure": 3.07}, "valence_band_from_the_vacuum_eV": {"HSE06": -5.21, "screened hybrid": -5.67, "r²SCAN+rVV10": -4.95, "rev-vdW-DF2": -4.79, "r²SCAN+rVV10 with spin–orbit coupling": -4.96}, "static_screening_length_in_r²SCAN+rVV10_Å": 79.6, "carriers_trapped_by_the_perfect_sheet": {"about": "In the same cells and methods, the sheet with no defect was searched for a pair of holes or of electrons that traps itself, from joined atoms and broken bonds, and in HSE06 for a single carrier, from a few distortions. A positive depth means that they are lower trapped than in the band, and a negative one that the state is metastable. No barrier to trapping was calculated, and none of this was checked against a measurement.", "states": [{"carriers": "an electron", "structure_in_HSE06": "Of the host's atoms, these have drawn together: S–Sn from 3.37 to 2.67 Å. Of the host's atoms, these have drawn apart: S–Sn from 2.66 to 3.12 Å, S–Sn from 2.66 to 3.15 Å and S–Sn from 2.66 to 3.26 Å. The sheet bends by 0.3 Å across the cell. The largest moment is 0.31 μB, on Sn.", "transition": "(0/-1)", "below_the_conduction_band_eV": {"HSE06": -0.44, "screened hybrid": -0.01}}, {"carriers": "two electrons", "structure_in_HSE06": "Of the host's atoms, these have drawn together: S–Sn from 3.37 to 2.61 Å, S–Sn from 3.37 to 2.69 Å, S–Sn from 3.37 to 2.75 Å and Sn–Sn from 4.16 to 3.01 Å. Of the host's atoms, these have drawn apart: S–Sn from 2.66 to 3.18 Å, S–Sn from 2.66 to 3.24 Å and S–Sn from 2.66 to 3.52 Å. The sheet bends by 0.4 Å across the cell.", "transition": "(0/-2)", "below_the_conduction_band_eV": {"HSE06": -0.16, "screened hybrid": 0.28, "r²SCAN+rVV10": -0.3}}, {"carriers": "a hole", "structure_in_HSE06": "No bond is made or broken. The sheet bends by 0.2 Å across the cell. The largest moment is 0.32 μB, on Sn.", "transition": "(+1/0)", "above_the_valence_band_eV": {"HSE06": -0.15, "screened hybrid": 0.23}}, {"carriers": "two holes", "structure_in_HSE06": "Of the host's atoms, these have drawn together: S–Sn from 3.37 to 2.60 Å (×2). Of the host's atoms, these have drawn apart: S–Sn from 2.66 to 3.47 Å (×2). The sheet bends by 0.5 Å across the cell.", "transition": "(+2/0)", "above_the_valence_band_eV": {"HSE06": -0.08, "screened hybrid": 0.26, "r²SCAN+rVV10": -0.36}}]}, "formation_energy_eV_per_formula_unit": {"HSE06": -0.82, "r²SCAN+rVV10": -0.77, "rev-vdW-DF2": -0.83}}, "formation_energy_when_neutral_eV": {"caution": "Some of these results are doubtful; see the notes after them.", "from F₂ gas and α-S": {"HSE06": -1.22, "r²SCAN+rVV10": -1.43, "rev-vdW-DF2": -1.48, "r²SCAN+rVV10 in VASP": -1.43}, "on the two limits": "They are lower bounds, since a guest's own compounds with the host's elements may form first, which can raise them by several eV.", "Sn-rich, with F from F₂ gas": {"HSE06": -2.03, "r²SCAN+rVV10": -2.2, "rev-vdW-DF2": -2.31}, "S-rich, with F from F₂ gas": {"HSE06": -1.22, "r²SCAN+rVV10": -1.43, "rev-vdW-DF2": -1.48}, "notes_on_the_results": {"caution": ["In rev-vdW-DF2 a carrier spreads over the cell, unlike in HSE06."]}}, "charge_with_the_Fermi_level_at_mid_gap": {"HSE06": "+1", "screened hybrid": "+1", "r²SCAN+rVV10": "+1", "rev-vdW-DF2": "+1"}, "charges_stable_within_the_gap": {"HSE06": [1, -1], "screened hybrid": [1, -1]}, "charge_transition_levels": [{"transition": "(+1/0)", "caution": "Some of these results are doubtful; see the notes after them.", "from_the_vacuum_eV": {"HSE06": -3.53, "screened hybrid": -3.63, "r²SCAN+rVV10": -3.6, "rev-vdW-DF2": -3.61, "r²SCAN+rVV10 with spin–orbit coupling": -3.62, "r²SCAN+rVV10 in VASP": -3.59}, "above_the_valence_band_eV": {"HSE06": 1.69, "screened hybrid": 2.04, "r²SCAN+rVV10": 1.35, "rev-vdW-DF2": 1.19, "r²SCAN+rVV10 with spin–orbit coupling": 1.34}, "below_the_conduction_band_eV": {"HSE06": 0.55, "screened hybrid": 1.04, "r²SCAN+rVV10": 0.52, "rev-vdW-DF2": 0.32, "r²SCAN+rVV10 with spin–orbit coupling": 0.45}, "notes_on_the_results": {"caution": ["In rev-vdW-DF2 a carrier spreads over the cell, unlike in HSE06. In HSE06 the charge 0 is never the lowest (negative U)."]}}, {"transition": "(0/-1)", "caution": "Some of these results are doubtful; see the notes after them.", "from_the_vacuum_eV": {"HSE06": -3.74, "screened hybrid": -3.73, "r²SCAN+rVV10": -3.7, "rev-vdW-DF2": -3.46, "r²SCAN+rVV10 with spin–orbit coupling": -3.71, "r²SCAN+rVV10 in VASP": -3.67}, "above_the_valence_band_eV": {"HSE06": 1.47, "screened hybrid": 1.94, "r²SCAN+rVV10": 1.25, "rev-vdW-DF2": 1.33, "r²SCAN+rVV10 with spin–orbit coupling": 1.25}, "below_the_conduction_band_eV": {"HSE06": 0.76, "screened hybrid": 1.14, "r²SCAN+rVV10": 0.61, "rev-vdW-DF2": 0.18, "r²SCAN+rVV10 with spin–orbit coupling": 0.54}, "notes_on_the_results": {"caution": ["In rev-vdW-DF2 a carrier spreads over the cell, unlike in HSE06. In HSE06 the charge 0 is never the lowest (negative U)."]}}, {"transition": "(-1/-2)", "from_the_vacuum_eV": {"HSE06": -2.64, "screened hybrid": -2.75, "r²SCAN+rVV10": -2.67, "rev-vdW-DF2": -2.71, "r²SCAN+rVV10 with spin–orbit coupling": -2.7, "r²SCAN+rVV10 in VASP": -2.66}, "above_the_valence_band_eV": {"HSE06": 2.57, "screened hybrid": 2.92, "r²SCAN+rVV10": 2.28, "rev-vdW-DF2": 2.08, "r²SCAN+rVV10 with spin–orbit coupling": 2.26}, "below_the_conduction_band_eV": {"HSE06": -0.34, "screened hybrid": 0.17, "r²SCAN+rVV10": -0.41, "rev-vdW-DF2": -0.57, "r²SCAN+rVV10 with spin–orbit coupling": -0.48}, "notes_on_the_results": {"caution": ["In HSE06 and the screened hybrid the perfect sheet's own level for trapped electrons is deeper than this one or within 0.2 eV of it, so in this step the defect holds them little better, if at all."]}}, {"transition": "(+1/-1)", "from_the_vacuum_eV": {"HSE06": -3.63, "screened hybrid": -3.68, "r²SCAN+rVV10": -3.65, "rev-vdW-DF2": -3.53, "r²SCAN+rVV10 with spin–orbit coupling": -3.67, "r²SCAN+rVV10 in VASP": -3.63}, "above_the_valence_band_eV": {"HSE06": 1.58, "screened hybrid": 1.99, "r²SCAN+rVV10": 1.3, "rev-vdW-DF2": 1.26, "r²SCAN+rVV10 with spin–orbit coupling": 1.29}, "below_the_conduction_band_eV": {"HSE06": 0.65, "screened hybrid": 1.09, "r²SCAN+rVV10": 0.57, "rev-vdW-DF2": 0.25, "r²SCAN+rVV10 with spin–orbit coupling": 0.49}}], "agreement_of_the_methods": "HSE06, r²SCAN+rVV10 and rev-vdW-DF2 agree on the sign of the formation energy from the elements, and span 0.26 eV, or 18% of the largest. HSE06, screened hybrid, r²SCAN+rVV10 and rev-vdW-DF2 agree on its charge at mid-gap. From the vacuum, the 4 functionals' (+1/0) levels span 0.10 eV, or 4% of HSE06's gap. From the vacuum, the 4 functionals' (0/-1) levels span 0.28 eV, or 13% of HSE06's gap. From the vacuum, the 4 functionals' (-1/-2) levels span 0.11 eV, or 5% of HSE06's gap. From the vacuum, the 4 functionals' (+1/-1) levels span 0.15 eV, or 7% of HSE06's gap.", "states": [{"charge": 1, "method": "HSE06", "net_spin_μB": 0, "structure": "One F lies 0.57 Å inwards and 0.40 Å sideways from a site of S, with 2 Sn at 2.15 and 2.28 Å. From it, that site's other neighbours are 1 Sn at 3.35 Å. Of the host's atoms, these have drawn together: S–Sn from 3.37 to 2.76 Å. The sheet bends by 0.2 Å across the cell.", "Bader_charges_e": ["F -0.83"], "one_electron_levels_in_the_gap_eV": {"HSE06": [], "r²SCAN+rVV10 with spin–orbit coupling": []}, "charge_correction_eV": 0.51, "nearest_atoms": ["F 0.00 0.00 0.37", "Sn -0.30 -0.62 -1.66", "Sn 1.50 1.55 1.13", "Sn -2.55 1.96 1.32", "S 1.61 2.13 -1.34", "S 1.61 -2.38 -1.20", "Sn -2.29 -2.86 1.48", "Sn 1.61 -2.86 1.34", "S -2.28 -2.20 -1.00", "S -2.30 2.08 -1.21", "S 3.54 -0.09 0.91"]}, {"charge": 0, "method": "HSE06", "net_spin_μB": 1, "structure": "One F lies 0.62 Å inwards and 0.50 Å sideways from a site of S, with 2 Sn at 2.13 and 2.30 Å. From it, that site's other neighbours are 1 Sn at 3.36 Å. Around a taken site of S, Sn–Sn has closed from 3.96 to 3.46 Å. The sheet bends by 0.2 Å across the cell.", "largest_moments_μB": ["Sn 0.41", "Sn 0.20"], "Bader_charges_e": ["F -0.84"], "one_electron_levels_in_the_gap_eV": {"HSE06": ["1.27: up, filled, 69% on Sn, 25% on S, 6% on F", "2.06: down, empty, 66% on Sn, 30% on S"], "r²SCAN+rVV10 with spin–orbit coupling": ["1.09: filled", "1.65: empty"]}, "nearest_atoms": ["F 0.00 0.00 0.32", "Sn 0.33 -0.40 -1.74", "Sn -1.09 1.80 1.24", "Sn 2.35 2.14 1.43", "Sn -1.53 -2.51 1.23", "S -1.57 -2.15 -1.33", "S -1.42 2.47 -1.19", "Sn 2.35 -2.49 1.36", "S 2.34 -1.95 -1.15", "S -3.38 0.15 0.94", "S 2.43 2.49 -1.10", "S 4.29 0.24 1.07"], "next_states_found": [{"higher_by_eV": {"HSE06": 0.08}, "net_spin_μB": 1, "structure": "One F lies 0.10 Å outwards and 1.22 Å sideways from a site of S, with 1 Sn at 2.14 Å. From it, that site's other neighbours are 2 Sn at 3.46 and 3.90 Å. Around a taken site of S, Sn–Sn has closed from 4.16 to 3.36 Å. The sheet bends by 0.2 Å across the cell."}, {"higher_by_eV": {"HSE06": 0.09}, "net_spin_μB": 1, "structure": "One F lies 0.89 Å sideways from a site of S, with 2 Sn at 2.17 and 2.33 Å. From it, that site's other neighbours are 1 Sn at 3.18 Å. Around a taken site of S, Sn–Sn has closed from 4.16 to 3.31 Å. The sheet bends by 0.2 Å across the cell."}]}, {"charge": -1, "method": "HSE06", "net_spin_μB": 0, "structure": "One Sn lies 0.97 Å inwards and 1.32 Å sideways from a site of S, with 2 S at 2.57 and 2.60 Å and 2 Sn at 2.96 Å. One F lies 0.41 Å outwards and 1.36 Å sideways from a site of S, with 1 Sn at 2.16 Å. A site of Sn is empty, and around it S–S is 3.80 Å, against 3.66 Å in the perfect sheet. Those two sites are 2.66 Å apart. Of the host's atoms, these have drawn together: S–Sn from 3.37 to 2.68 Å. Of the host's atoms, these have drawn apart: S–Sn from 2.66 to 3.59 Å. The sheet bends by 0.3 Å across the cell.", "Bader_charges_e": ["Sn +0.65", "F -0.84"], "one_electron_levels_in_the_gap_eV": {"HSE06": ["0.39: filled, 77% on Sn, 22% on S"], "r²SCAN+rVV10 with spin–orbit coupling": ["0.30 (×2): filled"]}, "charge_correction_eV": 0.52, "nearest_atoms": ["Sn 0.20 0.50 -0.09", "F -0.50 -1.62 1.42", "Sn 1.13 -3.03 1.50", "S 2.58 -0.18 0.72", "Sn -2.61 -2.89 1.52", "Sn -2.01 1.87 1.36", "S 1.05 2.23 -1.80", "Sn -0.56 -1.45 -2.18", "S -0.81 -4.84 1.14", "S -2.64 -2.47 -1.01", "S 1.27 -2.97 -1.10", "S 3.09 4.14 0.88", "S -2.71 1.98 -1.11", "S -0.86 4.23 0.77", "Sn 3.01 -1.04 -1.65", "Sn 4.77 1.47 1.18", "S -4.77 -0.40 1.11", "Sn -0.94 3.86 -1.84"], "next_states_found": [{"higher_by_eV": {"HSE06": 0.07}, "net_spin_μB": 0, "structure": "One F lies 0.83 Å outwards and 1.04 Å sideways from a site of S, with 1 Sn at 2.04 Å. From it, that site's other neighbours are 2 Sn at 2.96 and 3.66 Å. Of the host's atoms, these have drawn together: Sn–Sn from 4.16 to 3.09 Å. The sheet bends by 0.4 Å across the cell."}, {"higher_by_eV": {"HSE06": 0.18}, "net_spin_μB": 0, "structure": "One F lies 0.38 Å beyond the sheet's outer plane of atoms, bridging two atoms, with 2 Sn at 2.24 Å. A site of S is empty, and around it Sn–Sn is 3.33 and 3.46 (×2) Å, against 3.96 and 4.16 Å in the perfect sheet. The sheet bends by 0.2 Å across the cell."}]}, {"charge": -2, "method": "HSE06", "net_spin_μB": 1, "structure": "One Sn lies 0.87 Å inwards and 1.08 Å sideways from a site of S, with 1 S at 2.62 Å and 2 Sn at 2.91 and 3.00 Å. One F lies 0.12 Å beyond the sheet's outer plane of atoms, bridging two atoms, with 2 Sn at 2.25 and 2.27 Å. A site of Sn is empty, and around it S–S is 4.67 Å, against 3.66 Å in the perfect sheet. Those two sites are 2.66 Å apart. The sheet bends by 0.3 Å across the cell.", "largest_moments_μB": ["Sn 0.43", "Sn 0.11", "Sn 0.11"], "Bader_charges_e": ["Sn +0.38", "F -0.85"], "one_electron_levels_in_the_gap_eV": {"HSE06": ["0.53: up, filled, 78% on Sn, 22% on S", "1.04: up, filled, 72% on Sn, 26% on S", "0.72: down, filled, 79% on Sn, 20% on S", "1.97: down, empty, 72% on Sn, 26% on S"], "r²SCAN+rVV10 with spin–orbit coupling": ["0.48: filled", "0.62: filled", "0.97: filled", "1.60: empty"]}, "charge_correction_eV": 2.1, "nearest_atoms": ["Sn 0.07 0.49 0.20", "F -0.63 -1.72 1.67", "Sn -2.54 -2.91 1.63", "Sn 1.17 -3.09 1.76", "S 1.08 2.17 -1.55", "Sn -2.39 1.80 1.31", "Sn -0.47 -1.38 -1.96", "S 3.37 -0.64 1.39", "S -0.77 -4.88 1.27", "S 3.18 4.14 1.07", "S -2.57 -2.55 -0.91", "S 1.34 -2.90 -0.81", "S -0.78 4.26 0.84", "S -2.71 2.15 -1.22", "Sn 3.14 -0.88 -1.10", "S -4.50 -0.16 1.06", "Sn 5.14 1.24 1.55"], "next_states_found": [{"higher_by_eV": {"HSE06": 0.11}, "net_spin_μB": 1, "structure": "One Sn lies 0.35 Å inwards and 1.27 Å sideways from a site of Sn, with 1 S at 2.68 Å and 2 Sn at 3.01 and 3.05 Å. From it, that site's other neighbours are 1 S at 3.42 Å. One F lies 0.46 Å beyond the sheet's outer plane of atoms, leaning from its nearest atom, with 1 Sn at 2.16 Å. A site of S is empty, and around it Sn–Sn is 3.95 Å, against 4.16 Å in the perfect sheet. Those two sites are 2.66 Å apart. The sheet bends by 0.3 Å across the cell."}]}], "lowest_neutral_shapes_of_the_search": [{"method": "r²SCAN+rVV10, roughly, in the small cell", "above_the_lowest_eV": 0.0, "net_spin_μB": 1, "structure": "One F lies 0.60 Å inwards and 0.48 Å sideways from a site of S, with 2 Sn at 2.13 and 2.29 Å. From it, that site's other neighbours are 1 Sn at 3.33 Å. Around a taken site of S, Sn–Sn has closed from 3.96 to 3.44 Å."}, {"method": "r²SCAN+rVV10, roughly, in the small cell", "above_the_lowest_eV": 0.09, "net_spin_μB": 1, "structure": "One F lies 0.18 Å outwards and 1.21 Å sideways from a site of S, with 1 Sn at 2.18 Å. From it, that site's other neighbours are 2 Sn at 3.48 and 3.82 Å. Around a taken site of S, Sn–Sn has closed from 4.17 to 3.28 Å. Of the host's atoms, these have drawn together: S–Sn from 3.31 to 2.80 Å. The sheet bends by 0.2 Å across the cell."}, {"method": "r²SCAN+rVV10, roughly, in the small cell", "above_the_lowest_eV": 0.12, "net_spin_μB": 1, "structure": "One F lies 0.90 Å sideways from a site of S, with 2 Sn at 2.19 and 2.33 Å. From it, that site's other neighbours are 1 Sn at 3.14 Å. Around a taken site of S, Sn–Sn has closed from 4.17 to 3.29 Å."}, {"method": "r²SCAN+rVV10, roughly, in the small cell", "above_the_lowest_eV": 0.22, "net_spin_μB": 1, "structure": "One F lies 0.60 Å inwards and 0.41 Å sideways from a site of S, with 2 Sn at 2.14 and 2.32 Å. From it, that site's other neighbours are 1 Sn at 3.10 Å. Of the host's atoms, these have drawn together: S–Sn from 3.31 to 2.75 Å. The sheet bends by 0.1 Å across the cell."}], "run_times": ["r²SCAN+rVV10 single point in our DFT code (48 atoms): 20 s on 4 vCPUs (AMD EPYC).", "r²SCAN+rVV10 rough relaxations of the search, up to eight in turn, in our DFT code, 16 runs (48 atoms): 113 to 3,166 s each on 4 vCPUs (AMD EPYC 9755).", "relaxations with a learned potential, and not DFT (48 atoms): 5 s on one shared H100.", "relaxations with the learned potential PET-MAD, and not DFT (48 atoms): 101 s on 16 vCPUs (Intel Xeon).", "r²SCAN+rVV10 single point in our DFT code, 6 runs (100 atoms): 44 to 214 s each on 16 vCPUs (AMD EPYC, AMD EPYC 9755, Intel Xeon 6975P-C, Intel Xeon Platinum 8488C).", "r²SCAN+rVV10 relaxation in our DFT code, 14 runs (100 atoms): 159 to 545 s each on 16 vCPUs (AMD EPYC 9755, Intel Xeon 6975P-C, Intel Xeon Platinum 8488C).", "HSE06 single point in our DFT code (100 atoms): 16 s on one H200.", "HSE06 relaxation in our DFT code, 16 runs (100 atoms): 14 to 43 s each on one H100.", "HSE06 search for a lower electronic state in our DFT code, 6 runs (100 atoms): 39 to 55 s each on one H100.", "r²SCAN+rVV10 search for a lower electronic state in our DFT code, 6 runs (100 atoms): 200 to 426 s each on 16 vCPUs (AMD EPYC 9755, Intel Xeon 6975P-C).", "screened hybrid single point in our DFT code (100 atoms): 37 s on one H200.", "screened hybrid single point with a search for a lower electronic state in our DFT code, 4 runs (100 atoms): 46 to 137 s each on one H100.", "rev-vdW-DF2 single point in our DFT code (100 atoms): 46 s on 16 vCPUs (AMD EPYC).", "rev-vdW-DF2 relaxation with a search for a lower electronic state in our DFT code, 4 runs (100 atoms): 192 to 543 s each on 16 vCPUs (AMD EPYC 9755, Intel Xeon 6975P-C).", "r²SCAN+rVV10 spin–orbit single point in our DFT code (100 atoms): 11 s on one H200.", "r²SCAN+rVV10 spin–orbit single point with a search for a lower electronic state in our DFT code, 4 runs (100 atoms): 13 to 32 s each on one H100."]}